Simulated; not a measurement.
{"formula": "CaWO4", "space_group": "I4_1/a", "property": "sound speeds, the Debye temperature, and rough estimates of the thermal conductivity", "method": {"name": "Christoffel's equation for sound, starting from the crystal as relaxed in LDA", "program": "dft", "in_general": "The elastic constants, from strained cells in the ground state's own method, give the speeds and the Debye temperature. Cahill's model gives the conductivity of a glass, and Slack's formula a rough one for the crystal, with no scattering calculated and the anharmonicity guessed from Poisson's ratio. In our test on 51 measured crystals, with r²SCAN's elastic constants, Slack's was typically off by a factor of 2.6, either way. The ground state's own program gives the stresses. Our own scripts fit the elastic constants to them, and apply the published formulas."}, "values": {"longitudinal_sound_speed_of_a_polycrystal_in_km/s": null, "shear_sound_speed_of_a_polycrystal_in_km/s": null, "Debye_mean_of_the_sound_speeds_in_km/s": null, "highest_sound_speed_in_any_direction_in_km/s": null, "lowest_sound_speed_in_any_direction_in_km/s": null, "acoustic_impedance_of_a_polycrystal_in_MRayl": null, "Debye_temperature_from_the_elastic_constants_in_K": null, "least_lattice_thermal_conductivity_at_300_K_by_Cahill's_model_in_W/(m_K)": null, "lattice_thermal_conductivity_at_300_K_by_Slack's_formula_in_W/(m_K)": null}, "structure": {"origin_choice": 2, "cell": {"a": 5.152, "c": 11.016}, "sites": [["Ca", "4a", 0, 0.25, 0.125], ["W", "4b", 0, 0.25, 0.625], ["O", "16f", 0.162, 0.0091, 0.7136]], "relaxed_in": "LDA", "starting_structure": "a measured one from the Crystallography Open Database"}, "notes_on_the_results": {"notes": ["Sound, from the elastic constants by the DFT code's LDA: there are no speeds to give.", "Elastic constants in GPa (atoms relaxed under strains of about 1%, x along a and y in the plane of a and b): C₁₁ = 164, C₁₂ = 87.4, C₁₃ = 52.4, C₃₃ = 148, C₄₄ = 31.0, C₆₆ = 29.6, C₁₆ = −33.6.", "Hill's mean would give a bulk modulus of 94.7 GPa and a shear modulus of 18.9 GPa. Those may be far off, and don't count as results, since a strain in the proportions ε₁ = 0.4, ε₂ = −0.4, ε₆ = 1 costs too little to tell whether the crystal is mechanically stable."]}, "run_times": {"this_calculation": ["LDA relaxation in a fixed cell for the elastic constants, 3 runs (12 atoms, 128 k-points): from 15 s (1 step) to 85 s (7 steps) on 4 vCPUs (Intel Xeon), summing to 2.2 min.", "LDA relaxation in a fixed cell for the elastic constants, 2 runs (12 atoms, 128 k-points, 6 steps): 14 to 33 s each on 16 vCPUs (Intel Xeon).", "Together these used 21 vCPU-minutes."]}}